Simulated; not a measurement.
{"fragment": "Ir(CH2CHCHCH2)Cp", "formula": "IrC9H11", "covered_by": "NH*, 14 in the cell, or 7.7 a nm²", "abbreviations": {"Cp": "cyclopentadienyl, C5H5"}, "face": "Ir(211)", "about": "Part of a network of reactions for the thermal atomic layer deposition of Ir on itself. The slab was cut from the crystal at rev-vdW-DF2's lattice (a = 3.859 Å), and is 8.5 Å thick, with its lowest 50% of atoms held. It has (111) terraces three atoms wide, between (100) steps. In rev-vdW-DF2's tests of this slab with Cl, CO and an adatom, a finer k-mesh than the energies' moved an energy of adsorption by up to 0.008 eV (0.4%), a wider cell (where the site was the same) by 0.009 eV (0.5%), and more held layers by 0.02 eV (1.2%), where the percentages are of those energies' mean size.", "method": "Plane-wave PAW DFT in our DFT code. rev-vdW-DF2 made the structures and vibrations, from starts that learned potentials proposed, and r²SCAN+rVV10, optB88-vdW and RPBE are single points on those structures. optB88-vdW is close kin to rev-vdW-DF2, so their agreement shows little. RPBE has no dispersion, so it binds large fragments too weakly, to the slab and to each other. A star marks what is adsorbed. Energies are electronic, with no zero-point energy unless they say so. PET-MAD ran with D3 dispersion. The slab is Ir120, with its lowest 60 atoms held, in a cell of 1.82 nm² by 27.5 Å, with a dipole correction. Its k-mesh is 2×2 shifted for structures and 2×2 shifted for energies, which are extrapolated from a Gaussian smearing of 0.2 eV. Each energy had a search for lower electronic states. rev-vdW-DF2's also tested for a magnet, and the other methods have spin only where it found one. In a bond or a structure the slab's atoms are marked (s) and the layer's (l), and z is from the slab's highest atom under the layer alone. Atoms count as bonded within 1.22 times the sum of their covalent radii plus 0.1 Å, and hollows of different stacking aren't told apart. Wavenumbers are with the slab held still, so by the reduced mass the stretch of a bond to one of its atoms is too low, by up to about half where that atom is much the lighter. The layer is held still too, so the stretch of a heavy atom's bond to one of its light atoms can be several times too low. The layer's copies are spectators, and whatever the equation names is added to them. Every structure has that same count, which stay whole on the slab but are arranged anew, and its energy is taken against the layer alone, as its own search arranged it, which needn't be the lowest way. What is added can squeeze the spectators into the rest of a small cell, which can cost more than on a wide face at this coverage. Only a metal atom that is added, bare or in a complex, may bond to spectators, and not if one of its ligands is their like. Any other bond to one counts as another species, and so as another step. Whether such a layer would form, or last at a process's temperature, isn't tested here.", "the_layer_alone_in_rev-vdW-DF2": {"copies_by_their_bonds": {"N to 2 Ir": 7, "N to 3 Ir": 7}}, "known_errors": ["Against 9 binding energies of H, O and small molecules on Ru, Rh and Ir, derived from measurements, the mean absolute error was 0.33 eV (29% of the mean size) in rev-vdW-DF2, 0.49 (43%) in r²SCAN+rVV10, 0.33 (29%) in optB88-vdW and 0.29 (25%) in RPBE. In rev-vdW-DF2, all of them were too strong. RPBE's error is mostly that of NH₃ and two alkanes, which it binds too weakly or not at all. In rev-vdW-DF2, 7 differences between them of over 0.2 eV (0.61 on average) were 25% off, and 100% had the right sign. So rev-vdW-DF2 missed our pass mark (0.2 eV and 25%, with differences under 50% off and 85% right in sign). Trends between faces are barely tested. No measured case had a halogen, a precursor or a large ligand, or was on Mo or a compound.", "In all 26 whole reactions that were checked against tabulated enthalpies (of metal halides, carbonyls and RuO₄), all four methods put the way from the gaseous precursor to the film too far uphill, by a mean 1.6 to 1.9 eV a molecule (47% to 57% of the mean size). Their spread doesn't show this error, and how it's shared among the steps is unknown.", "That check is of clean faces. Among spectators only two values were checked, water's binding among O on Ru and CO's barrier to burning among O on Rh (with 0.44 of a layer, against the measured 0.5), and the mean absolute error was 0.18 eV (20% of the mean size) in rev-vdW-DF2, 0.33 (37%) in r²SCAN+rVV10, 0.18 (21%) in optB88-vdW and 0.27 (30%) in RPBE. These are too few for a pass.", "A lower arrangement may exist. A fragment that is no step's reactant has seldom had such a start.", "Of 161 random states and tops on covered faces, a search twice as long from another seed found one lower by over 0.1 eV for 29 (18%), by 1.12 eV at most, and only a higher one for 25. It found one for 1 of the 2 that had none.", "In 14 random cases with no spin in the narrower cells, VASP's r²SCAN+rVV10 gave the saddles' heights over their two ends within 0.008 eV of this program's on average (1.0% of their mean size), and 0.04 eV at worst."], "search": "The learned potential PET-MAD relaxed 56 starts, and then 32 changes to the lowest. The starts brought the free molecule down onto the layer or into a hole in it, or took its poses from the clean face, so a lower form may lie behind a barrier. One more had DFT's state on the clean face, held while the spectators settled. Some were set aside, as two spectators came within bonding distance (1 start). Another learned potential relaxed the lowest again. DFT relaxed 7 of the proposed structures. The given state is from one that was taken from the path of a step.", "reaction": "Ir(CH2CHCHCH2)Cp(g) → Ir(CH2CHCHCH2)(Cp)*", "its_energy_eV": {"covered": {"rev-vdW-DF2": -1.95, "r²SCAN+rVV10": -2.48, "optB88-vdW": -1.97, "RPBE": 0.72, "range": "3.20 eV, 180% of their mean size (0.53 eV without RPBE)", "signs": "differ, but only by RPBE's"}, "clean": {"rev-vdW-DF2": -4.46, "r²SCAN+rVV10": -5.11, "optB88-vdW": -4.29, "RPBE": -1.84}}, "rise_from_the_clean_face_eV": {"rev-vdW-DF2": 2.51, "r²SCAN+rVV10": 2.63, "optB88-vdW": 2.32, "RPBE": 2.56, "range": "0.31 eV, 12% of their mean size (0.31 eV without RPBE)", "signs": "agree"}, "in_rev-vdW-DF2": {"bonded": "Ir to 3 Ir; C to 1 Ir (×2)", "bonded_on_the_clean_face": "Ir to 5 Ir; C to 1 Ir (×5)", "bonds_to_the_slab_Å": {"Ir1–Ir(s)": [2.67, 2.75, 2.98], "C2–Ir(s)": [2.13], "C9–Ir(s)": [2.13]}, "own_bonds_Å": {"Ir1–C5": 2.17, "C2–C5": 1.48, "Ir1–C7": 2.15, "C5–C7": 1.43, "C7–C9": 1.47, "Ir1–C12": 2.19, "Ir1–C14": 2.21, "C12–C14": 1.44, "Ir1–C16": 2.28, "C14–C16": 1.43, "Ir1–C18": 2.32, "C16–C18": 1.44, "Ir1–C20": 2.29, "C12–C20": 1.44, "C18–C20": 1.43}, "bader_charge_e": -0.02, "bader_charges_e": {"Ir1": 0.36, "C2": -0.1, "C5": -0.08, "C7": -0.07, "C9": -0.1, "C12": -0.1, "C14": -0.09, "C16": -0.09, "C18": -0.09, "C20": -0.1}, "work_function_eV": {"the_layer_alone": 3.64, "with_it": 3.36}, "wavenumbers_cm-1": "56 62 71 110 115 127 138 185 224 277 309 320 329 426 458 521 535 545 556 610 712 768 787 790 801 807 826 856 875 882 903 925 980 993 1016 1035 1036 1038 1044 1060 1097 1143 1172 1238 1326 1329 1334 1388 1397 1402 1415 1424 2931 2943 2992 3001 3012 3022 3116 3122 3134 3144 3157", "to_the_nearest_spectators_Å": ["H11–H(l) 2.06", "H4–H(l) 2.43", "H17–N(l) 2.46"], "structure_Å": "Ir1 0.00 0.00 1.89; C2 2.20 2.05 1.62; H3 3.22 1.86 1.28; H4 2.09 3.10 1.94; C5 1.71 1.10 2.65; H6 1.43 1.51 3.63; C7 2.02 -0.29 2.58; H8 1.97 -0.88 3.50; C9 2.84 -0.83 1.47; H10 3.67 -0.18 1.16; H11 3.22 -1.83 1.70; C12 -0.82 -0.44 3.88; H13 -0.18 -0.47 4.76; C14 -1.11 -1.56 3.01; H15 -0.73 -2.57 3.12; C16 -2.01 -1.09 2.00; H17 -2.46 -1.69 1.22; C18 -2.27 0.30 2.24; H19 -2.91 0.93 1.62; C20 -1.56 0.70 3.41; H21 -1.57 1.68 3.88; Ir(s) -1.03 -0.04 -0.90; Ir(s) 1.45 -0.95 -0.14; Ir(s) 0.89 1.75 -0.03; H(l) 4.88 -2.86 1.04; H(l) 3.14 5.06 0.97; N(l) -4.09 -3.52 1.29"}, "run_times": ["a search for a fragment's layers with the learned potential PET-MAD (200 atoms): 4,865 s on 16 vCPUs (AMD EPYC).", "anneals by molecular dynamics, and relaxations with a learned potential, and not DFT (148 atoms): 34 s on one shared H100.", "relaxations with a learned potential, and not DFT, 2 runs (148 to 169 atoms): 1 to 2 s each on one shared H100.", "rev-vdW-DF2 relaxation of a slab in our DFT code, 11 runs (148 to 169 atoms): 391 to 1,778 s each on 16 vCPUs (AMD EPYC, Intel Xeon).", "rev-vdW-DF2 single point on a slab in our DFT code, with a search for lower electronic states, 7 runs (148 to 169 atoms): 125 to 1,186 s each on 16 vCPUs (AMD EPYC, Intel Xeon).", "a search for a fragment's poses with the learned potential PET-MAD (141 atoms): 1,799 s on 16 vCPUs (AMD EPYC).", "a search for a fragment's poses among spectators with the learned potential PET-MAD (169 atoms): 2,087 s on 16 vCPUs (Intel Xeon).", "a search for spectators' places around a held fragment with the learned potential PET-MAD (169 atoms): 255 s on 16 vCPUs (AMD EPYC).", "r²SCAN+rVV10 single point on a slab in our DFT code, with a search for lower electronic states, 4 runs (148 to 169 atoms): 312 to 463 s each on 16 vCPUs (AMD EPYC, Intel Xeon).", "optB88-vdW single point on a slab in our DFT code, with a search for lower electronic states, 4 runs (148 to 169 atoms): 103 to 201 s each on 16 vCPUs (AMD EPYC, Intel Xeon).", "RPBE single point on a slab in our DFT code, with a search for lower electronic states, 4 runs (148 to 169 atoms): 74 to 386 s each on 16 vCPUs (AMD EPYC, Intel Xeon).", "rev-vdW-DF2 force constants of an adsorbate by finite differences in our DFT code, 4 runs (169 atoms): 1,947 to 3,498 s each on 16 vCPUs (Intel Xeon).", "rev-vdW-DF2 relaxation with a molecule's height held in our DFT code, with the learned potential PET-MAD choosing the steps (169 atoms): 880 s on 16 vCPUs (Intel Xeon)."]}